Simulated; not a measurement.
{"formula": "Zn5SeS4", "space_group": "I-4m2", "property": "point defect", "of": {"defect": "S vacancy", "site": ["S", "4f", 0, 0.5, 0.6468]}, "method": {"name": "HSE06 supercell at one k-point, with the atoms held where r²SCAN left them after a search in PBEsol, and corrected for its size", "program": "VASP 6.6.1, with our DFT code for the band gap and the permittivities, and pydefect 0.10.1 for the correction", "known_error": "Seven anion vacancies' levels were 0.5 eV from measured ones on average."}, "notes": ["The remaining notes are on the crystal's structure and ground state.", "The gap in r²SCAN is typically 20 to 30% too narrow, by our tests."], "caution": "Some of these results are doubtful; see the notes after them.", "structure": {"cell": {"a": 3.851, "c": 27.201}, "sites": [["Zn", "2a", 0, 0, 0], ["Zn", "4e", 0, 0, 0.1957], ["Zn", "4e", 0, 0, 0.4022], ["Se", "2c", 0, 0.5, 0.25], ["S", "4f", 0, 0.5, 0.0489], ["S", "4f", 0, 0.5, 0.6468]], "relaxed_in": "r²SCAN", "starting_structure": "a calculated one from the Materials Project"}, "values": {"host_band_gap_eV": 3.05, "stable_charges": [2, 0, -1, -2], "transition_levels": [{"charges": "+2/0", "above_valence_band_eV": 1.52, "below_conduction_band_eV": 1.53}, {"charges": "0/-1", "above_valence_band_eV": 2.77, "below_conduction_band_eV": 0.28}, {"charges": "-1/-2", "above_valence_band_eV": 2.84, "below_conduction_band_eV": 0.21}]}, "ground_state": {"method": "r²SCAN", "program": "our DFT code", "energy_above_hull_meV_per_atom": 6, "magnetic_order": "none"}, "notes_on_the_results": {"notes": ["Charges from +2 to −2 were calculated, in a supercell of 90 atoms whose images lie 11.6 Å apart. There, at one mean-value k-point, away from Γ, VASP relaxed 14 defect structures with PBEsol, and then, with r²SCAN, the best at each charge that the defect held. A relaxation stops, often at its first step in the second functional, once it is predicted to gain under 4 meV more in the first or 8 meV in the second, and that gain is counted. One that runs out of steps may have up to 50 meV left. The size correction (after Kumagai and Oba) uses a static permittivity of 8.7. Of two sites it is on the one that is lowest at a charge of +2, by 0.10 eV in PBEsol. Its other charges were started only there, and on another site its levels may differ.", "VASP then ran HSE06 on five of the defect's structures and on the perfect cell, with the atoms held. Those are the states that were stable in r²SCAN or might become so, and the hybrid hasn't tested any other charge. The valence-band top is the perfect cell's highest level, moved by r²SCAN's step from its k-point to the true top, and the gap of 3.0 eV is HSE06's by our DFT code.", "As the Fermi level rises through the gap, the defect's charge goes from +2 to 0, then −1, then −2. (+2/0) lies 1.52 eV above the valence-band top and 1.53 eV below the conduction-band bottom. It takes more than one electron at once (negative U), and there the charge +1 lies 0.40 eV higher. (0/−1) lies 2.77 eV above the valence-band top and 0.28 eV below the conduction-band bottom. (−1/−2) lies 2.84 eV above the valence-band top and 0.21 eV below the conduction-band bottom.", "Counting from the valence-band top, the study from r²SCAN's energies, in the same gap, has (+2/0) at 1.50 eV; (0/−1) at 2.66 eV; (−1/−2) at 2.69 eV.", "At a charge of +2, its 4 nearest Zn (at first 2.34 Å away) move about 0.6 Å outwards. At a charge of 0, its 4 nearest Zn (at first 2.34 Å away) move by up to 0.2 Å outwards and 0.6 Å inwards. At a charge of −1, with one unpaired electron and 59% of the atoms' spin on four Zn, its 4 nearest Zn (at first 2.34 Å away) move about 0.45 Å inwards. At a charge of −2, its 4 nearest Zn (at first 2.34 Å away) move about 0.45 Å inwards.", "That near the conduction-band bottom, and at so high a charge, (−1/−2) may not lie in the gap at all, given the error of the correction for the cell's size.", "The charge −1 is stable by only 0.03 eV, which is within this method's error, so it may not be stable at all. HSE06 often makes so wide a gap too narrow, by a few tenths of an eV or, in the widest, by over 2 eV, so levels may lie further from one edge or both than is given, and one just inside the true gap may be missed."]}, "run_times": {"this_property": ["Our DFT code, r²SCAN single point (10 atoms, 49 k-points): 9 s on 4 vCPUs (AMD EPYC).", "Our DFT code, HSE06 single point (10 atoms, 49 k-points): 41 s on 16 vCPUs (AMD EPYC).", "Our DFT code, r²SCAN single point with band energies (10 atoms, 144 k-points, bands at 4 k-points): 14 s on 4 vCPUs (AMD EPYC).", "Our DFT code, r²SCAN DFPT Γ-point phonons, permittivity and Born charges with their ground state (10 atoms, 81 k-points, further k-points of its own for the field's response): 33 s on 16 vCPUs (AMD EPYC).", "pydefect, finite-size charge corrections, 19 runs: 1 to 4 s each on 4 vCPUs, summing to 49 s.", "Its runs, timed or not, include those on the perfect crystal, and the semilocal search for the defect's structures."]}}